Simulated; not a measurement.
{"material": "MoSSe on WSSe", "family": "stacked monolayers of transition-metal dichalcogenides", "design": {"first": "WSSe", "second": "MoSSe"}, "what": "The band offsets of one monolayer on another. The barrier for an electron is the second sheet's conduction edge less the first's, and for a hole the first's valence edge less the second's. Where a sheet's two faces are of different elements, the one named last faces the other sheet. A polar sheet's free structure may be given either way up. No sheet's stability was tested. Structures are Cartesian, in Å.", "method": "Each free sheet is relaxed in r²SCAN+rVV10 within its structure type, after a rough relaxation in PBEsol. Its band edges against the vacuum are HSE06's, with r²SCAN's shift by spin–orbit coupling. A slightly strained common cell, relaxed in r²SCAN+rVV10, adds the dipole that joining makes. It stands for a twisted or incommensurate stack, on which the spacing and binding depend. The sheets' mixing of states and screening of each other are left out, as are excitons, and an alloy is one ordered cell. All is in VASP, without spin polarisation.", "check_against_measurements": {"summary": "Five measured barriers for electrons, all between dichalcogenides of Mo, W or Pt, were missed by 0.07 eV on average, and the difference between two that share a sheet by 0.13 eV, against 0.29 for predicting no change. Three are differences of excitons' energies that neglect their binding, so are probably too small (Baranowski 2017, Catanzaro 2023, Zhao 2024), one is converted from a valence offset (Li 2021, with Goryca 2019's gaps), and the only one from tunnelling spectra was missed by 0.26 eV (Zhang 2025). No polar sheet, no sheet of Zr, Hf or Pd, and no gap or binding energy was checked.", "properties": {"barrier for electrons": {"bar": "missed, with only five measured junctions and four independent changes, where it asks for six of each (their error in a change was 0.13 eV, against 0.29 for predicting none)", "least_change_taken_as_resolved": "0.3 eV"}}, "failed": {"barrier for holes": "an error in a change of 1.12 eV, against a bar of 0.35 and 1.07 for predicting no change, mostly through three doubtful measurements among nine"}}, "first": {"name": "WSSe", "formula": "WSeS", "structure_type": "trigonal prisms, like MoS₂", "edges_against_the_facing_vacuum_eV": {"r2SCAN": {"valence": -5.272, "conduction": -3.432}, "HSE06": {"valence": -5.459, "conduction": -3.272}, "HSE06_with_spin_orbit_shift": {"valence": -5.229, "conduction": -3.325}}, "edges_in_this_cell's_zone": ["K", "K"], "gap_eV": 1.904, "least_direct_gap_eV": 1.904, "vacuum_rise_from_far_to_facing_side_eV": -0.709, "before_relaxing": {"symbols": ["S", "W", "Se"], "cell": [[3.1702, 0.0, 0.0], [-1.5851, 2.745474, 0.0], [0.0, 0.0, 17.387262]], "positions": [[0.0, 1.830316, 7.0], [0.0, 0.0, 8.583144], [0.0, 1.830316, 10.387262]]}, "relaxed": {"symbols": ["S", "W", "Se"], "cell": [[3.237731, 0.0, 0.0], [-1.618866, 2.803957, 0.0], [0.0, 0.0, 17.230382]], "positions": [[-0.0, 1.869305, 7.0], [-0.0, 0.0, 8.529773], [-0.0, 1.869305, 10.230382]]}}, "second": {"name": "MoSSe", "formula": "MoSeS", "structure_type": "trigonal prisms, like MoS₂", "edges_against_the_facing_vacuum_eV": {"r2SCAN": {"valence": -5.475, "conduction": -3.816}, "HSE06": {"valence": -5.696, "conduction": -3.662}, "HSE06_with_spin_orbit_shift": {"valence": -5.606, "conduction": -3.668}}, "edges_in_this_cell's_zone": ["K", "K"], "gap_eV": 1.938, "least_direct_gap_eV": 1.938, "vacuum_rise_from_far_to_facing_side_eV": -0.748, "before_relaxing": {"symbols": ["S", "Mo", "Se"], "cell": [[3.1571, 0.0, 0.0], [-1.57855, 2.734129, 0.0], [0.0, 0.0, 17.374148]], "positions": [[-0.0, 1.822753, 7.0], [0.0, 0.0, 8.576602], [-0.0, 1.822753, 10.374148]]}, "relaxed": {"symbols": ["S", "Mo", "Se"], "cell": [[3.239897, 0.0, 0.0], [-1.619949, 2.805833, 0.0], [0.0, 0.0, 17.215508]], "positions": [[-0.0, 1.870555, 7.0], [-0.0, 0.0, 8.522285], [-0.0, 1.870555, 10.215508]]}}, "alignment": "type II, with electrons in MoSSe and holes in WSSe, 1.59 eV apart", "barriers_from_first_into_second_eV": {"electron": -0.319, "hole": 0.353}, "stack": {"principal_strains": [[0.0003, 0.0003], [-0.0003, -0.0003]], "spacing_A": 3.569, "rigid_binding_meV_per_A2": 17.78, "rise_of_second_sheet_by_the_dipole_eV": 0.024, "before_relaxing": {"symbols": ["S", "W", "Se", "S", "W", "Se", "S", "W", "Se", "S", "W", "Se", "S", "W", "Se", "S", "W", "Se", "S", "W", "Se", "S", "Mo", "Se", "S", "Mo", "Se", "S", "Mo", "Se", "S", "Mo", "Se", "S", "Mo", "Se", "S", "Mo", "Se", "S", "Mo", "Se"], "cell": [[8.569096, 0.0, 0.0], [-4.284548, 7.421056, 0.0], [0.0, 0.0, 23.72189]], "positions": [[3.672469, 0.706767, 7.0], [5.508705, 1.060151, 8.529773], [3.672469, 0.706767, 10.230382], [3.060391, 3.88722, 7.0], [4.896626, 4.240603, 8.529773], [3.060391, 3.88722, 10.230382], [0.612078, 1.766918, 7.0], [2.448313, 2.120302, 8.529773], [0.612078, 1.766918, 10.230382], [2.448313, 7.067673, 7.0], [0.0, 0.0, 8.529773], [2.448313, 7.067673, 10.230382], [-0.0, 4.947371, 7.0], [1.836235, 5.300754, 8.529773], [-0.0, 4.947371, 10.230382], [6.120782, 2.827069, 7.0], [-0.612078, 3.180453, 8.529773], [6.120782, 2.827069, 10.230382], [-3.060392, 6.007522, 7.0], [-1.224156, 6.360905, 8.529773], [-3.060392, 6.007522, 10.230382], [5.206626, 0.876768, 16.72189], [6.430783, 2.290302, 15.199605], [5.206626, 0.876768, 13.506382], [2.758313, 2.997069, 16.72189], [3.98247, 4.410603, 15.199605], [2.758313, 2.997069, 13.506382], [-2.138313, 7.237673, 16.72189], [3.370391, 1.230151, 15.199605], [-2.138313, 7.237673, 13.506382], [0.31, 5.117371, 16.72189], [1.534157, 6.530905, 15.199605], [0.31, 5.117371, 13.506382], [-0.302078, 1.936919, 16.72189], [0.922078, 3.350453, 15.199605], [-0.302078, 1.936919, 13.506382], [3.370392, 6.177522, 16.72189], [0.31, 0.17, 15.199605], [3.370392, 6.177522, 13.506382], [5.818705, 4.05722, 16.72189], [-1.526235, 5.470754, 15.199605], [5.818705, 4.05722, 13.506382]]}, "relaxed": {"symbols": ["S", "W", "Se", "S", "W", "Se", "S", "W", "Se", "S", "W", "Se", "S", "W", "Se", "S", "W", "Se", "S", "W", "Se", "S", "Mo", "Se", "S", "Mo", "Se", "S", "Mo", "Se", "S", "Mo", "Se", "S", "Mo", "Se", "S", "Mo", "Se", "S", "Mo", "Se"], "cell": [[8.569096, 0.0, 0.0], [-4.284548, 7.421056, 0.0], [0.0, 0.0, 24.017812]], "positions": [[3.67215, 0.707148, 7.000364], [5.508449, 1.060064, 8.530213], [3.672432, 0.707492, 10.233454], [3.060895, 3.887353, 7.000124], [4.897065, 4.240656, 8.530544], [3.06146, 3.889461, 10.230479], [0.612396, 1.766369, 7.0], [2.448878, 2.120585, 8.530121], [0.614986, 1.766907, 10.230249], [2.448652, 7.068038, 7.000162], [-1.8e-05, -0.000241, 8.530883], [2.44623, 7.069164, 10.232309], [-6.1e-05, 4.947368, 7.001121], [1.836382, 5.301457, 8.529863], [-0.001842, 4.946292, 10.227081], [6.120619, 2.826728, 7.00031], [-0.61189, 3.179413, 8.529701], [6.121223, 2.82469, 10.232673], [-3.060935, 6.007577, 7.000162], [-1.225109, 6.361267, 8.530361], [-3.060844, 6.006367, 10.232948], [5.206657, 0.876952, 17.017314], [6.430256, 2.290828, 15.494765], [5.207765, 0.877089, 13.797152], [2.758346, 2.996452, 17.01704], [3.982274, 4.410285, 15.494347], [2.75793, 2.9942, 13.80066], [-2.138468, 7.23781, 17.017537], [3.370721, 1.229445, 15.494515], [-2.13746, 7.238803, 13.798439], [0.309926, 5.11718, 17.01718], [1.534921, 6.531447, 15.494696], [0.312116, 5.118677, 13.804486], [-0.301743, 1.936948, 17.017812], [0.921942, 3.350033, 15.495097], [-0.305484, 1.93801, 13.801185], [3.369772, 6.177697, 17.016325], [0.310043, 0.170037, 15.493742], [3.370939, 6.175724, 13.798803], [5.818612, 4.057225, 17.017676], [-1.526474, 5.471237, 15.494513], [5.818149, 4.058264, 13.798955]]}}, "run_times": ["r²SCAN+rVV10 relaxation of a free sheet in VASP, on 10×10 k-points, 2 runs (3 atoms): 259 to 328 s each on 16 vCPUs (AMD EPYC, Intel Xeon).", "r²SCAN and HSE06 bands of a free sheet in VASP, on 18×18 k-points, 2 runs (3 atoms): 279 to 591 s each on 16 vCPUs (AMD EPYC, Intel Xeon).", "r²SCAN bands of a free sheet with spin–orbit coupling in VASP, on 36×36 k-points, 2 runs (3 atoms): 435 to 524 s each on 16 vCPUs (AMD EPYC, Intel Xeon).", "r²SCAN+rVV10 search for the stack's spacing in VASP, on 3×3 k-points (42 atoms): 1,913 s on 16 vCPUs (AMD EPYC).", "r²SCAN+rVV10 relaxation of the stack in VASP, on 3×3 k-points (42 atoms): 914 s on 16 vCPUs (AMD EPYC).", "r²SCAN+rVV10 energy and dipole of the stack in VASP, on 3×3 k-points (42 atoms): 634 s on 16 vCPUs (AMD EPYC).", "r²SCAN+rVV10 energy and dipole of the stack's lower sheet in VASP, on 3×3 k-points (21 atoms): 340 s on 16 vCPUs (Intel Xeon).", "r²SCAN+rVV10 energy and dipole of the stack's upper sheet in VASP, on 3×3 k-points (21 atoms): 431 s on 16 vCPUs (AMD EPYC)."]}